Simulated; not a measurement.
{"material": "amorphous SiO₂/largely crystalline HfO₂ with an oxide layer of 50% Ag and 50% Ba", "family": "dipole layers between amorphous silica and largely crystalline hafnia", "design": {"dopant": "Ag", "codopant": "Ba", "share": 50}, "added_cations_1e14_per_cm2": {"Ag": 3.63, "Ba": 3.63}, "method": "Learned potentials made this structure. NEP89 quenched the two films, and PET-MAD relaxed them, and then, with every mass set to 25 u, melted the middle of the stack at 5000 K, held it at 3200 K for 4.5 ps, cooled it to 1400 K in 9 ps and then to 100 K, and relaxed it. r²SCAN at 500 eV (PAW, Γ point, dipole correction) then relaxed it for up to 12 steps, towards 0.12 eV/Å. Atoms tagged 0 stayed where the potentials put them, and those tagged 2 moved as one body. The undoped stacks' and crystalline oxides' values were calculated beforehand in the DFT code, with the same PAW files. A threshold shift is the vacuum step of a blank, which is the same stack with a layer of HfO₂, less this stack's.", "check_against_measurements": "This method missed its check: for six elements, differences between mean shifts were 0.32 V off, where 0.25 was allowed and predicting no change gives 0.44. That supports a large change's direction, and not its size. The other quantities are unchecked. No measured shift was compared for Ag. No measured shift was compared for Ba.", "limits": "There is no silicon channel, gate metal or fixed charge, and the layer was put at the interface by hand. The potentials have no explicit long-range electrostatics. PET-MAD's energies favour large dipoles more than r²SCAN's do, so it probably exaggerates differences between layers. The slab's free faces can set its gap. The melt's height is fixed by an assumed volume for each oxide, which the added thickness mostly repeats.", "note": "This is one small glass. Its step scatters from glass to glass by 0.6 to 1.2 V, depending on the layer, so only the mean of many is a prediction. A state's shares are as the DFT code divides it among the atoms, and another division would give other shares.", "zero_of_the_shifts": "The blank only adds HfO₂ to HfO₂, which should shift nothing, yet its vacuum step lies 0.26 ± 0.05 V from that of the stack with no layer, for an unknown cause. So the zero of these shifts is unsure by about that much, and those from the blank were mostly more negative than the measured ones.", "threshold_shift_of_all_cells_V": {"mean": -1.157, "standard_error": 0.089, "cells": 121, "mean_from_the_stack_with_no_layer": -0.899}, "r2SCAN": {"vacuum_step_hafnia_less_silica_eV": 0.014, "slab_gap_eV": 2.336, "highest_filled_state_shares": {"Si": 0.01, "O": 0.45, "Hf": 0.03, "Ag": 0.5, "Ba": 0.01}, "lowest_empty_state_shares": {"Si": 0.07, "O": 0.44, "Hf": 0.01, "Ag": 0.45, "Ba": 0.04}, "threshold_shift_V": -1.927, "largest_force_left_eV_per_angstrom": 0.083, "dopants": {"Ag": {"effective_coordination_number": 3.17, "oxygen_bond_angstrom": 2.251, "share_of_its_oxygens_on_Si": 0.79, "share_of_its_oxygens_on_Hf": 0.21}, "Ba": {"effective_coordination_number": 4.99, "oxygen_bond_angstrom": 2.681, "share_of_its_oxygens_on_Si": 0.42, "share_of_its_oxygens_on_Hf": 0.68}}, "Si_O_Si_bridges": 44, "oxygens_on_one_Si": 8, "O_O_bonds": 0}, "structure_from_the_learned_potentials": {"cell_angstrom": [10.5, 10.5, 29.0], "elements": "Si Si O O O O Si Si O Si Si Si O O Si O O O O O Si Si Si O Si Si O O Si Si O Si O O O O O Si Si O O O O O O O O O O O Si O Si O O O Si O O O Si O O O O O O O O Si Si O O O O O O O O Hf Hf O Hf Hf O O Hf O O Hf Hf O O O Hf O O O O O O O Hf O O Hf Hf Hf Hf O O Hf Hf O O O Hf Hf O O O O O O Hf O O Hf Hf O O O O Hf O O Hf O O O Hf O Hf O Ag Ba Ag O O O O O Ba Ba Ba Ag Ag O", "tags": "01010001011101111101010101100000111011110001101110110101101000011001101012222211222222211221121212121111111222211221222111212212121221111122111111111111111111", "positions_angstrom": [[0.085, 1.847, 6.216], [1.067, 8.133, 9.27], [5.733, 1.923, 8.878], [3.76, 10.46, 10.036], [9.48, 2.924, 5.584], [9.494, 8.159, 6.156], [8.336, 3.964, 6.211], [1.673, 10.2, 11.656], [6.788, 7.422, 5.926], [3.228, 2.284, 11.37], [6.904, 1.197, 9.693], [4.332, 10.442, 12.819], [6.843, 3.628, 5.637], [3.039, 3.522, 12.379], [5.018, 9.541, 10.28], [1.124, 3.495, 14.254], [8.929, 7.945, 12.741], [2.768, 9.892, 12.809], [8.656, 5.58, 6.107], [9.016, 9.104, 10.388], [0.212, 9.227, 6.507], [9.826, 3.948, 11.53], [4.4, 2.756, 8.483], [9.364, 2.528, 12.204], [8.275, 7.118, 6.588], [8.77, 7.63, 9.654], [1.507, 9.047, 10.515], [4.267, 8.167, 5.144], [3.259, 9.254, 5.894], [3.869, 7.798, 8.263], [1.657, 8.867, 5.783], [5.261, 3.991, 5.898], [4.836, 0.061, 14.358], [7.769, 6.873, 10.665], [2.341, 5.828, 13.593], [4.216, 2.88, 5.273], [5.22, 9.397, 11.937], [7.966, 1.694, 12.43], [8.081, 6.574, 12.233], [3.591, 2.954, 9.889], [1.594, 2.156, 5.666], [10.28, 0.24, 6.02], [2.362, 7.375, 8.691], [4.822, 8.072, 9.545], [1.843, 1.308, 11.271], [8.092, 7.309, 8.208], [8.399, 1.433, 9.074], [4.36, 1.427, 12.163], [7.001, 1.894, 11.149], [3.715, 9.208, 7.465], [4.086, 0.239, 15.858], [0.206, 9.988, 12.395], [5.203, 6.975, 5.823], [6.881, 6.405, 13.288], [8.313, 3.641, 7.792], [8.863, 5.138, 12.122], [9.227, 9.396, 11.992], [0.012, 2.103, 7.817], [10.337, 7.112, 9.564], [4.516, 6.73, 7.263], [3.172, 1.799, 5.944], [5.078, 5.465, 5.198], [3.427, 1.845, 7.554], [0.793, 4.465, 11.822], [9.751, 3.661, 9.921], [3.462, 0.288, 5.387], [4.916, 3.97, 7.51], [4.038, 6.298, 16.207], [6.471, 10.138, 9.756], [9.313, 2.744, 8.685], [1.834, 4.385, 13.114], [0.502, 9.185, 8.125], [0.354, 0.798, 17.99], [4.296, 4.259, 22.043], [1.819, 2.504, 23.801], [4.628, 6.008, 23.855], [9.878, 2.501, 23.855], [1.819, 6.006, 23.801], [0.492, 2.494, 19.876], [9.341, 6.002, 18.219], [3.185, 9.505, 22.328], [7.068, 9.507, 23.799], [5.773, 7.754, 23.429], [0.521, 4.251, 23.43], [4.295, 0.756, 22.044], [1.768, 7.756, 21.842], [0.52, 7.752, 23.429], [2.75, 7.801, 18.12], [0.443, 9.509, 19.776], [0.524, 0.752, 23.43], [8.436, 9.504, 22.328], [8.063, 4.092, 18.14], [9.546, 9.504, 16.112], [9.548, 0.753, 22.043], [3.983, 2.608, 18.331], [7.018, 7.752, 21.842], [2.629, 10.103, 15.795], [1.819, 9.504, 23.801], [0.143, 7.643, 18.031], [7.07, 6.007, 23.802], [8.236, 9.49, 20.228], [2.936, 9.398, 20.24], [6.876, 4.068, 19.655], [5.262, 7.408, 18.752], [5.827, 2.14, 19.088], [1.417, 7.699, 19.716], [1.457, 4.327, 19.71], [3.184, 6.008, 22.328], [5.77, 0.755, 23.43], [4.627, 9.505, 23.854], [7.066, 2.504, 23.8], [4.119, 9.282, 18.55], [9.621, 9.533, 18.05], [9.878, 6.002, 23.852], [1.768, 4.255, 21.845], [4.252, 1.82, 16.371], [8.435, 2.502, 22.329], [8.435, 6.003, 22.327], [4.625, 2.508, 23.856], [9.052, 6.117, 16.279], [3.026, 2.6, 20.164], [8.238, 0.701, 18.183], [9.546, 4.251, 22.044], [8.18, 2.488, 20.21], [3.185, 2.507, 22.328], [7.018, 0.754, 21.843], [9.4, 2.476, 16.323], [5.77, 4.256, 23.431], [9.596, 2.526, 18.253], [7.015, 4.256, 21.845], [7.812, 5.99, 19.99], [1.768, 0.757, 21.843], [9.546, 7.754, 22.04], [6.934, 7.916, 19.721], [5.225, 4.492, 18.616], [2.87, 5.996, 20.1], [7.075, 0.706, 19.786], [2.731, 4.208, 18.059], [4.296, 7.757, 22.041], [9.878, 9.502, 23.854], [1.565, 0.727, 19.692], [0.256, 6.024, 19.989], [3.924, 5.98, 18.084], [5.728, 9.7, 19.699], [1.934, 0.578, 8.791], [0.579, 1.086, 15.089], [4.55, 5.912, 14.057], [8.073, 7.955, 18.111], [5.104, 9.88, 16.835], [0.091, 4.351, 18.141], [3.189, 0.681, 18.451], [8.274, 0.075, 12.576], [7.5, 7.958, 15.509], [1.693, 7.552, 15.561], [6.978, 1.75, 16.119], [10.121, 4.596, 15.3], [6.85, 4.293, 13.664], [7.239, 2.229, 13.736]]}, "structure_after_r2SCAN": {"cell_angstrom": [10.5, 10.5, 29.0], "elements": "Si Si O O O O Si Si O Si Si Si O O Si O O O O O Si Si Si O Si Si O O Si Si O Si O O O O O Si Si O O O O O O O O O O O Si O Si O O O Si O O O Si O O O O O O O O Si Si O O O O O O O O Hf Hf O Hf Hf O O Hf O O Hf Hf O O O Hf O O O O O O O Hf O O Hf Hf Hf Hf O O Hf Hf O O O Hf Hf O O O O O O Hf O O Hf Hf O O O O Hf O O Hf O O O Hf O Hf O Ag Ba Ag O O O O O Ba Ba Ba Ag Ag O", "tags": "01010001011101111101010101100000111011110001101110110101101000011001101012222211222222211221121212121111111222211221222111212212121221111122111111111111111111", "positions_angstrom": [[0.085, 1.847, 6.216], [1.058, 8.114, 9.255], [5.733, 1.923, 8.878], [3.827, 10.474, 9.974], [9.48, 2.924, 5.584], [9.494, 8.159, 6.156], [8.336, 3.964, 6.211], [1.639, 10.111, 11.687], [6.788, 7.422, 5.926], [3.293, 2.126, 11.378], [6.904, 1.166, 9.668], [4.346, 10.236, 12.825], [6.843, 3.628, 5.637], [3.137, 3.364, 12.392], [5.052, 9.515, 10.232], [1.226, 2.988, 14.241], [8.936, 7.804, 12.725], [2.763, 9.737, 12.782], [8.656, 5.58, 6.107], [8.987, 9.008, 10.405], [0.212, 9.227, 6.507], [9.831, 3.781, 11.569], [4.4, 2.756, 8.483], [9.295, 2.377, 12.196], [8.275, 7.118, 6.588], [8.777, 7.544, 9.66], [1.505, 9.021, 10.494], [4.267, 8.167, 5.144], [3.259, 9.254, 5.894], [3.869, 7.798, 8.263], [1.657, 8.867, 5.783], [5.261, 3.991, 5.898], [4.873, -0.322, 14.352], [7.826, 6.7, 10.641], [2.235, 5.482, 13.71], [4.216, 2.88, 5.273], [5.234, 9.275, 11.862], [7.907, 1.546, 12.45], [8.119, 6.422, 12.218], [3.609, 2.872, 9.909], [1.594, 2.156, 5.666], [10.28, 0.24, 6.02], [2.362, 7.375, 8.691], [4.835, 8.046, 9.521], [1.871, 1.192, 11.271], [8.092, 7.309, 8.208], [8.393, 1.429, 9.05], [4.372, 1.245, 12.228], [6.963, 1.779, 11.158], [3.715, 9.208, 7.465], [4.158, -0.37, 15.874], [0.175, 9.874, 12.405], [5.203, 6.975, 5.823], [6.897, 6.22, 13.228], [8.313, 3.641, 7.792], [8.961, 5.03, 12.156], [9.192, 9.272, 12.014], [0.012, 2.103, 7.817], [10.353, 7.064, 9.526], [4.516, 6.73, 7.263], [3.172, 1.799, 5.944], [5.078, 5.465, 5.198], [3.427, 1.845, 7.554], [0.832, 4.132, 11.882], [9.75, 3.614, 9.942], [3.462, 0.288, 5.387], [4.916, 3.97, 7.51], [4.198, 5.577, 16.23], [6.495, 10.099, 9.675], [9.313, 2.744, 8.685], [1.847, 4.026, 13.181], [0.502, 9.185, 8.125], [0.399, 0.086, 18.002], [4.323, 3.516, 22.042], [1.846, 1.761, 23.8], [4.655, 5.266, 23.854], [9.905, 1.759, 23.854], [1.846, 5.263, 23.8], [0.531, 1.767, 19.884], [9.344, 5.285, 18.232], [3.212, 8.763, 22.327], [7.095, 8.764, 23.798], [5.8, 7.012, 23.428], [0.548, 3.508, 23.429], [4.322, 0.014, 22.043], [1.795, 7.014, 21.841], [0.548, 7.009, 23.428], [2.787, 7.077, 18.104], [0.491, 8.774, 19.757], [0.551, 0.009, 23.43], [8.463, 8.762, 22.327], [8.039, 3.3, 18.114], [9.742, 8.729, 16.13], [9.575, 0.01, 22.042], [4.02, 1.916, 18.386], [7.045, 7.009, 21.841], [2.715, 9.47, 15.77], [1.846, 8.761, 23.8], [0.165, 6.884, 18.053], [7.097, 5.264, 23.801], [8.275, 8.774, 20.23], [2.986, 8.65, 20.229], [6.901, 3.322, 19.662], [5.296, 6.688, 18.758], [5.864, 1.431, 19.129], [1.465, 6.958, 19.722], [1.474, 3.611, 19.724], [3.211, 5.265, 22.327], [5.798, 0.012, 23.429], [4.654, 8.762, 23.854], [7.093, 1.761, 23.799], [4.165, 8.562, 18.53], [9.674, 8.816, 18.062], [9.906, 5.26, 23.852], [1.795, 3.512, 21.844], [4.283, 1.184, 16.446], [8.462, 1.759, 22.328], [8.462, 5.26, 22.326], [4.652, 1.766, 23.855], [8.94, 5.389, 16.319], [3.051, 1.853, 20.181], [8.245, -0.03, 18.119], [9.573, 3.508, 22.043], [8.233, 1.746, 20.201], [3.212, 1.764, 22.327], [7.045, 0.011, 21.842], [9.472, 1.782, 16.339], [5.797, 3.513, 23.43], [9.634, 1.786, 18.279], [7.042, 3.514, 21.844], [7.846, 5.249, 19.955], [1.795, 0.014, 21.842], [9.573, 7.011, 22.04], [6.961, 7.197, 19.727], [5.252, 3.762, 18.626], [2.905, 5.274, 20.11], [7.127, -0.026, 19.762], [2.748, 3.495, 18.075], [4.324, 7.014, 22.04], [9.905, 8.76, 23.854], [1.618, -0.001, 19.697], [0.288, 5.295, 20.022], [3.962, 5.264, 18.076], [5.776, 8.978, 19.662], [1.948, 0.559, 8.799], [0.708, 0.52, 15.166], [4.476, 5.466, 14.071], [8.11, 7.272, 18.132], [5.15, 9.192, 16.796], [0.081, 3.631, 18.174], [3.237, -0.046, 18.466], [8.22, -0.068, 12.582], [7.453, 7.37, 15.616], [1.575, 7.041, 15.65], [6.982, 1.557, 16.178], [10.144, 3.985, 15.291], [6.864, 4.125, 13.635], [7.17, 2.064, 13.759]]}, "run_times": ["melt and quench of 2 cells with the learned potential PET-MAD, 64 runs (158 atoms): 1,926 to 5,491 s each on 4 vCPUs (AMD EPYC, Intel Xeon).", "r²SCAN relaxation, 122 runs (158 atoms): 113 to 1,238 s each on 16 vCPUs (AMD EPYC, Intel Xeon).", "HSE06 single point, 3 runs (158 atoms): 436 to 869 s each on 16 vCPUs (AMD EPYC, Intel Xeon)."]}